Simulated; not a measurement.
{"formula": "In5SnSb3Te", "space_group": "P1", "property": "quasiparticle band gap", "method": {"name": "G₀W₀ from HSE06, without phonons or spin–orbit coupling", "program": "dft", "known_error": "In our tests on six crystals whose gaps in r²SCAN are too narrow to start from, G₀W₀ from HSE06 without spin–orbit coupling was 0.1 to 0.5 eV wider than the measured gap."}, "notes": ["The DFT code gives the quasiparticle levels, and our own scripts extrapolate them in plane waves and k-points and interpolate them onto a denser mesh of k-points."], "structure": {"cell": {"a": 6.549, "b": 8.034, "c": 8.017, "alpha": 80.25, "beta": 65.87, "gamma": 65.92}, "sites": [["In", "1a", 0, 0, 0], ["In", "1a", 0.1793, 0.4049, 0.201], ["In", "1a", 0.3926, 0.8074, 0.385], ["In", "1a", 0.602, 0.1951, 0.5753], ["In", "1a", 0.7985, 0.6151, 0.7836], ["Sn", "1a", 0.0499, 0.1037, 0.2897], ["Sb", "1a", 0.2497, 0.5044, 0.49], ["Sb", "1a", 0.4368, 0.9036, 0.6896], ["Sb", "1a", 0.8452, 0.704, 0.0877], ["Te", "1a", 0.642, 0.3071, 0.8876]], "relaxed_in": "r²SCAN+rVV10", "starting_structure": "a calculated one from the Materials Project"}, "values": {"band_gap_eV": 0.29, "gap_type": "direct", "valence_top_at": "Γ", "conduction_bottom_at": "Γ", "least_direct_gap_eV": 0.29, "numerical_error_eV": 0.07, "quasiparticle_weight_at_valence_top": 0.75, "quasiparticle_weight_at_conduction_bottom": 0.76, "gap_between_the_same_states_in_HSE06_eV": 0.34, "gap_between_the_same_states_with_bare_exchange_eV": 4.9, "band_gap_with_spin_orbit_eV": null}, "ground_state": {"method": "r²SCAN+rVV10", "program": "dft", "energy_above_hull_meV_per_atom": 10, "band_gap_eV": 0.08, "band_gap_with_spin_orbit_eV": 0.0, "magnetic_order": "none"}, "notes_on_the_results": {"notes": ["On 12 k-points, with the screening and the empty bands cut off at 100 eV, G₀W₀'s gap is an unconverged 0.37 eV. Extrapolating the mesh, from 8 and 12 points, changes that by +0.04 eV. Extrapolating the basis, by runs with harder PAW files and cutoffs of up to 260 eV on a coarser mesh, and by a remainder that is fitted to higher cutoffs in small cells, changes it by −0.12 eV. The numerical error is about ±0.07 eV, mostly from the basis.", "Spin–orbit coupling on In, Sb, Sn and Te can narrow the gap by tenths of an eV or more where their p or d states form a band edge, above all a degenerate one.", "Spin–orbit coupling leaves r²SCAN with little or no gap, so its effect isn't estimated.", "The gap with spin–orbit coupling isn't given. The coupling's effect is taken from r²SCAN's band edges, and without a hybrid the crystal has hardly any gap."]}, "run_times": {"this_property": ["G₀W₀@HSE06 quasiparticle energies with their ground state, 5 runs (10 atoms): from 53 s (8 k-points, 868 bands, 100 eV screening cutoff) to 3.2 min (2 k-points, 3,449 bands, 260 eV screening cutoff) on 16 vCPUs, summing to 7.4 min.", "G₀W₀@HSE06 quasiparticle energies with their ground state (10 atoms, 2 k-points, 868 bands, 100 eV screening cutoff): 34 s on 4 vCPUs (AMD EPYC).", "r²SCAN+rVV10 single point with band energies (10 atoms, 150 k-points, bands at 4 k-points): 32 s on 4 vCPUs (Intel Xeon 6975P-C).", "r²SCAN single point, 2 runs (10 atoms): 16 s (36 k-points) and 2.7 min (288 k-points) on 4 vCPUs (Intel Xeon).", "r²SCAN single point with band energies, 3 runs (10 atoms, 150 k-points): from 38 s (bands at 7 k-points) to 1.9 min (bands at 324 k-points) on 4 vCPUs, summing to 3.5 min.", "r²SCAN+SOC single point with band energies (10 atoms, 80 k-points, with a search for the band edges over many further k-points): 51 s on 16 vCPUs (AMD EPYC).", "r²SCAN single point with band energies (10 atoms, 150 k-points, bands at 1 k-point): 14 s on 16 vCPUs (AMD EPYC).", "Together these used 2.8 vCPU-hours."]}}